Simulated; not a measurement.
{"formula": "NbNi4Zn5", "space_group": "P4/mmm", "property": "relaxed structure and formation energy", "method": {"name": "r²SCAN", "program": "dft", "known_error": "On alloys and other crystals with few anions or none in our tests, it missed measured formation enthalpies by 0.05 eV per atom and volumes by 1.5% on average. Its competing phases and elements may have used any of our builds. Put on one zero, their energies agreed within 0.13 meV per atom in nine of ten, but about one magnetic run in fifty ended in another state."}, "notes": ["The hull is built from a list of measured and predicted phases of these elements, in the same method. Most of those were relaxed by a learned potential and then loosely by DFT, which in a few left the potential's cell as it was.", "In our tests the cohesive energies of 22 transition metals missed by 0.4 eV per atom on average, and a compound carries its elements' errors in proportion.", "The states at the Fermi level are averaged over about 0.1 eV.", "A label such as Ni1 counts that element's sites, in the structure's order.", "The formation energy is relative to bcc Nb, ferromagnetic fcc Ni and hcp Zn.", "Our list of phases has no other structure of this formula, so none was compared."], "values": {"formation_energy_eV_per_atom": -0.209, "energy_above_hull_meV_per_atom": 42, "cohesive_energy_eV_per_atom": 3.45, "band_gap_eV": 0.0, "states_at_fermi_level_per_eV_per_atom": 0.51, "unenhanced_sommerfeld_coefficient_mJ_per_K2_per_mol_of_atoms": 1.2, "density_g_per_cm3": 8.75, "volume_Å3_per_atom": 12.43, "magnetic_order": "none", "kind_of_order_is_decided_in_this_method": false, "dimensions_of_bonding": 3, "is_polar": false, "nearest_neighbours_Å": {"Ni–Zn": 2.46, "Nb–Zn": 2.8}, "neighbours": {"Nb": "8 Zn at 2.80 Å and 4 Nb at 2.83 Å [cuboctahedron]", "Ni1": "8 Zn (4 at 2.46 and 4 at 2.48 Å) and 5 Ni (4 at 2.83 and 1 at 2.89 Å)", "Ni2": "8 Zn at 2.47 Å and 6 Ni (4 at 2.83, 1 at 2.89 and 1 at 2.91 Å)", "Zn1": "8 Ni at 2.47 Å and 6 Zn (4 at 2.83 and 2 at 2.91 Å)", "Zn2": "4 Ni at 2.48 Å, 4 Nb at 2.80 Å and 5 Zn (4 at 2.83 and 1 at 2.90 Å)", "Zn3": "8 Ni (4 at 2.46 and 4 at 2.47 Å) and 6 Zn (4 at 2.83, 1 at 2.90 and 1 at 2.91 Å)"}, "shortest_distances_of_other_pairs_Å": {"Nb–Ni": 3.43}, "lowest_mixture_of_other_formulas": [{"formula": "NiZn", "space_group": "P4/mmm", "share_of_atoms": 0.6, "formation_energy_eV_per_atom": -0.254, "structure_is_from": "the Materials Project"}, {"formula": "NbZn2", "space_group": "P6_3/mmc", "share_of_atoms": 0.24, "formation_energy_eV_per_atom": -0.232, "structure_is_from": "the Materials Project"}, {"formula": "NbNi5Zn2", "space_group": "I4/mmm", "share_of_atoms": 0.16, "formation_energy_eV_per_atom": -0.269, "structure_is_from": "Alexandria"}], "energy_above_that_mixture_meV_per_atom": 42}, "structure": {"cell": {"a": 2.827, "c": 15.545}, "sites": [["Nb", "1a", 0, 0, 0], ["Ni", "2g", 0, 0, 0.2205], ["Ni", "2g", 0, 0, 0.4065], ["Zn", "1d", 0.5, 0.5, 0.5], ["Zn", "2h", 0.5, 0.5, 0.1264], ["Zn", "2h", 0.5, 0.5, 0.3129]], "relaxed_in": "r²SCAN", "before_relaxation": {"source": "a calculated one from the Alexandria database", "space_group": "P4/mmm", "cell": {"a": 2.904, "c": 15.32}, "sites": [["Nb", "1a", 0, 0, 0], ["Ni", "2g", 0, 0, 0.2201], ["Ni", "2g", 0, 0, 0.4064], ["Zn", "1d", 0.5, 0.5, 0.5], ["Zn", "2h", 0.5, 0.5, 0.1263], ["Zn", "2h", 0.5, 0.5, 0.3129]]}}, "notes_on_the_results": {"notes": ["DFT reaches this structure both by itself and after a learned potential has taken the relaxation's first steps. No distortion of lower symmetry was looked for, except any that an order of spins or orbitals brings, so the crystal may be unstable against one.", "No lower state came from starting with parallel or opposed spins.", "Without a learned potential's first steps, moments of up to 0.11 μB survive, but gain under 1 meV per atom."]}, "run_times": {"relaxation_and_ground_state": ["The learned potential PET-OMat, first guess at the structure, which DFT may not use (10 atoms): 10 s on 4 vCPUs (AMD EPYC).", "r²SCAN single point, 20 runs: from 7 s (10 atoms, 288 k-points, light settings) to 38 s (10 atoms, 676 k-points, spin-polarised) on 4 vCPUs (AMD EPYC), summing to 6.5 min.", "r²SCAN single point, 4 runs (20 atoms, spin-polarised, light settings): from 13 s (196 k-points) to 22 s (200 k-points) on 16 vCPUs (AMD EPYC), summing to 64 s.", "r²SCAN relaxation, 3 runs (10 atoms): from 8 s (507 k-points, 5 steps) to 20 s (676 k-points, 9 steps) on 16 vCPUs (AMD EPYC), summing to 44 s.", "r²SCAN relaxation (10 atoms, 128 k-points, spin-polarised, 5 steps): 21 s on 4 vCPUs (AMD EPYC).", "r²SCAN single point with band energies (10 atoms, 392 k-points, bands at 198 k-points): 12 s on 16 vCPUs (AMD EPYC).", "Together these used 60 vCPU-minutes."]}}